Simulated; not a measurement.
{"formula": "SrSiN2", "space_group": "C2/c", "property": "refractive index and optical absorption", "method": {"name": "r²SCAN by independent particles, moved to HSE06's gap, without excitons, local fields, phonons or spin–orbit coupling", "program": "dft", "known_error": "In our tests on 54 crystals with direct gaps over 1.2 eV, it missed the refractive index measured below the gap by 3% on average, while Abbe numbers were about a quarter too high, and absorption near the edge was often only half the measured."}, "notes": ["The onsets share the error of HSE06's gap. In our tests on 150 semiconductors to which it gave 1 to 4 eV, HSE06 missed the measured gap by 0.3 eV on average, and was up to about 1 eV too narrow in ionic ones.", "The remaining notes are on the crystal's structure and ground state.", "The gap in r²SCAN is typically 20 to 30% too narrow, by our tests."], "structure": {"cell": {"a": 8.441, "b": 8.441, "c": 11.774, "beta": 100.26}, "sites": [["Sr", "8f", 0.0335, 0.188, 0.3856], ["Sr", "8f", 0.2144, 0.4386, 0.104], ["Si", "8f", 0.1015, 0.1886, 0.6626], ["Si", "8f", 0.1448, 0.4349, 0.837], ["N", "4e", 0, 0.449, 0.25], ["N", "4e", 0, 0.9272, 0.25], ["N", "8f", 0.043, 0.3116, 0.9253], ["N", "8f", 0.2081, 0.0621, 0.5824], ["N", "8f", 0.2391, 0.3116, 0.7502]], "relaxed_in": "r²SCAN", "starting_structure": "a calculated one from the Alexandria database"}, "values": {"refractive_index_at_long_wavelengths": 2.11, "electronic_permittivity": 4.46, "refractive_index_at_589_nm": 2.16, "refractive_index_at_589_nm_by_polarisation": {"along a": 2.15, "along b": 2.15, "perpendicular to the ab plane": 2.19}, "birefringence_at_long_wavelengths": 0.036, "birefringence_at_589_nm": 0.041, "abbe_number": 32, "onset_of_direct_absorption_at_1_per_μm_eV": 4.23, "onset_above_band_gap_eV": 0.6, "onset_of_direct_absorption_at_10_per_μm_eV": 4.88, "direct_absorption_at_589_nm_per_μm": 0, "efficiency_of_an_ideal_solar_cell_0.5_μm_thick_by_direct_absorption_percent": 0.1}, "ground_state": {"method": "r²SCAN", "program": "dft", "energy_above_hull_meV_per_atom": 41, "magnetic_order": "none"}, "notes_on_the_results": {"notes": ["Every transition is moved up by 0.79 eV, which makes the least direct gap 3.62 eV, as in HSE06. That is also its band gap.", "The transition across r²SCAN's least direct gap, at Γ, is forbidden or nearly so: its Kane energy 2|p|²/m is under 0.01 eV. The first transition at that point whose mean Kane energy is 1 eV or more lies 1.10 eV higher.", "Direct absorption that is under 1 per μm, but can still matter in a thick piece, begins at the least direct gap of 3.62 eV.", "Some polarisation reaches 1 per μm at 4.15 eV, and at 4.29 eV all of them do, a spread of 0.13 eV. The first polarisation lies at 29° from a and the last at 17° from c, 89° apart.", "Up to 11 eV, the mean ε₂, smoothed by 0.1 eV, has peaks of 5.8 at 7.4 eV and 5.8 at 9.4 eV.", "The remaining notes are on the crystal's structure and ground state.", "The crystal lies 41 meV per atom above another structure of this formula, a measured one (COD 4343851) in space group P2_1/c."]}, "run_times": {"this_property": ["HSE06 single point with band energies (32 atoms, 30 k-points, bands at 4 k-points): 21 s on 16 vCPUs (AMD EPYC).", "r²SCAN single point with independent-particle optics (32 atoms, 48 k-points, 227 bands, k·p interpolation between the k-points): 2.0 min on 16 vCPUs (Intel Xeon).", "r²SCAN single point with independent-particle optics (32 atoms, 48 k-points, 1 k-point for the optics, 89 empty bands): 11 s on 16 vCPUs (AMD EPYC).", "Together these used 41 vCPU-minutes."]}}